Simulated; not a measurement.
{"formula": "NaYO2", "space_group": "C2/c", "property": "dielectric response", "method": {"name": "r²SCAN perturbation theory, at 0 K", "program": "dft", "known_error": "In our tests against measurements, in r²SCAN, electronic permittivities of main-group and closed-shell compounds were typically 4% too high (65 crystals), and static ones under 20 were 4% off (85, mostly measured at room temperature)."}, "notes": ["The indices and the reflectance, at normal incidence, hold well below the gap and above the vibrations, and the polarisability is by Clausius and Mossotti's relation. A single permittivity is a mean over directions, and the single index and the reflectance follow from the mean electronic permittivity. The principal indices are listed lowest first, and the birefringence is their spread.", "Tensors have x along a and y in the plane of a and b, and a Born tensor is that of the atom at its site's listed position, with a row for each direction of the field. An element's sites are numbered in the structure's order.", "The listed frequencies are harmonic, at Γ and transverse, with each degenerate set given once. Stability away from Γ wasn't calculated.", "The remaining notes are on the crystal's structure and ground state.", "The gap in r²SCAN is typically 20 to 30% too narrow, by our tests."], "values": {"static_permittivity": 15.0, "electronic_permittivity": 3.42, "ionic_permittivity": 11.6, "refractive_index": 1.85, "principal_refractive_indices": [1.794, 1.87, 1.887], "birefringence": 0.093, "reflectance_below_the_gap": 0.089, "electronic_polarisability_Å3_per_formula_unit": 5.8, "static_permittivity_tensor": [[11.3, 0, -1.8], [0, 13.8, 0], [-1.8, 0, 20.0]], "electronic_permittivity_tensor": [[3.31, 0, -0.15], [0, 3.5, 0], [-0.15, 0, 3.47]], "born_charges_e": [{"site": "Na1", "mean": 1.06, "tensor": [[1.1, 0, 0.14], [0, 0.99, 0], [0.16, 0, 1.09]]}, {"site": "Na2", "mean": 1.05, "tensor": [[1.09, 0, 0.01], [0, 0.96, 0], [0.01, 0, 1.09]]}, {"site": "Y1", "mean": 3.57, "tensor": [[3.33, 0, 0.09], [0, 3.83, 0], [0.04, 0, 3.54]]}, {"site": "Y2", "mean": 3.62, "tensor": [[3.35, 0, -0.86], [0, 3.9, 0], [-0.85, 0, 3.62]]}, {"site": "O1", "mean": -2.3, "tensor": [[-2.09, 0, 0.31], [0, -2.48, 0.01], [0.28, -0.01, -2.34]]}, {"site": "O2", "mean": -2.35, "tensor": [[-2.35, 0.93, 0], [0.93, -2.36, 0.01], [0.03, -0.01, -2.34]]}], "infrared_active_frequencies_cm-1": [98, 109, 163, 197, 205, 213, 246, 265, 266, 274, 291, 301, 334, 337, 351, 357, 369, 405, 417, 484, 555], "permittivity_that_each_adds": [1.74, 0.37, 0.37, 0.23, 0.1, 0.01, 1.56, 0.12, 0.24, 0.49, 2.55, 1.8, 0.79, 0.45, 0.0, 0.53, 0.11, 0.05, 0.08, 0.0, 0.01], "other_optical_frequencies_cm-1": [100, 113, 158, 161, 180, 198, 208, 211, 233, 265, 267, 276, 297, 299, 328, 347, 362, 366, 390, 409, 415, 422, 458, 555], "highest_polar_longitudinal_frequency_cm-1": 601}, "structure": {"cell": {"a": 6.62, "b": 13.194, "c": 5.931, "beta": 122.95}, "sites": [["Na", "4e", 0, 0.0557, 0.25], ["Na", "4e", 0, 0.8196, 0.25], ["Y", "4e", 0, 0.3068, 0.25], ["Y", "4e", 0, 0.5673, 0.25], ["O", "8f", 0.2072, 0.4366, 0.2082], ["O", "8f", 0.2294, 0.3119, 0.7096]], "relaxed_in": "r²SCAN", "starting_structure": "a measured one from the Crystallography Open Database"}, "ground_state": {"method": "r²SCAN", "program": "dft", "energy_above_hull_meV_per_atom": 0, "magnetic_order": "none"}, "notes_on_the_results": {"notes": ["Of the 11.6 that the ions add to the mean permittivity, 2.55 comes from the vibration at 291 cm⁻¹ (kinetic energy 71% O, 15% Na and 14% Y), 1.80 from that at 301 cm⁻¹ (62% O, 24% Y and 14% Na) and 1.74 from that at 98 cm⁻¹ (87% Na). The polar vibrations' mean frequency, weighted by what each adds and taken over inverse squares, is 185 cm⁻¹.", "The lowest optical vibration's kinetic energy is 87% Na, and the highest one's 98% O.", "The structure's symmetry forbids piezoelectricity."]}, "run_times": {"this_property": ["r²SCAN DFPT Γ-point phonons, permittivity and Born charges with their ground state (16 atoms, 45 k-points, further k-points of its own for the field's response): 26 s on 16 vCPUs (AMD EPYC)."]}}